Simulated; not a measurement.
{"formula": "MnHf4N5", "space_group": "I4/m", "property": "relaxed structure and formation energy", "method": {"name": "r²SCAN", "program": "dft", "known_error": "On magnetic metals in our tests, it missed measured formation enthalpies by 0.08 eV per atom and volumes by 2% on average. Its competing phases and elements may have used any of our builds. Put on one zero, their energies agreed within 0.13 meV per atom in nine of ten, but about one magnetic run in fifty ended in another state."}, "notes": ["A learned potential took the relaxation's first steps, and DFT finished it. No distortion of lower symmetry was looked for, except any that an order of spins or orbitals brings, so the crystal may be unstable against one.", "The values with spin–orbit coupling rest on a further run, with no atom moved and the spins started along c. All the others leave it out.", "The hull is built from a list of measured and predicted phases of these elements, in the same method. Most of those were relaxed by a learned potential and then loosely by DFT, which in a few left the potential's cell as it was.", "In our tests the cohesive energies of 22 transition metals missed by 0.4 eV per atom on average, and a compound carries its elements' errors in proportion.", "The states at the Fermi level are averaged over about 0.1 eV.", "A label such as N1 counts that element's sites, in the structure's order.", "Our list of phases has no other structure of this formula, so none was compared.", "r²SCAN can give a metal moments that are too large, or that the real one lacks, and can choose the wrong order."], "caution": "Some of these results are doubtful; see the notes after them.", "structure": {"cell": {"a": 7.14, "c": 4.492}, "sites": [["Mn", "2a", 0, 0, 0], ["Hf", "8h", 0.2016, 0.3932, 0], ["N", "2b", 0, 0, 0.5], ["N", "8h", 0.0991, 0.6943, 0]], "relaxed_in": "r²SCAN", "before_relaxation": {"source": "a calculated one from the Alexandria database", "space_group": "I4/m", "cell": {"a": 7.163, "c": 4.489}, "sites": [["Mn", "2a", 0, 0, 0], ["Hf", "8h", 0.2026, 0.3941, 0], ["N", "2b", 0, 0, 0.5], ["N", "8h", 0.1004, 0.6933, 0]]}}, "values": {"formation_energy_eV_per_atom": -1.679, "energy_above_hull_meV_per_atom": 21, "cohesive_energy_eV_per_atom": 6.94, "band_gap_eV": 0.0, "states_at_fermi_level_per_eV_per_atom": 0.19, "unenhanced_sommerfeld_coefficient_mJ_per_K2_per_mol_of_atoms": 0.44, "density_g_per_cm3": 12.17, "volume_Å3_per_atom": 11.45, "magnetic_order": "antiferromagnetic", "kind_of_order_is_decided_in_this_method": true, "net_moment_μB_per_formula_unit": 0.0, "formation_energy_with_spin_orbit_eV_per_atom": -1.675, "band_gap_with_spin_orbit_eV": 0.0, "states_at_fermi_level_with_spin_orbit_per_eV_per_atom": 0.19, "dimensions_of_bonding": 3, "is_polar": false, "nearest_neighbours_Å": {"Hf–N": 2.23, "Mn–N": 2.25}, "neighbours": {"Mn": "6 N (2 at 2.25 and 4 at 2.29 Å) and 12 Hf (4 at 3.15 and 8 at 3.19 Å) [MnN₆ octahedron]", "Hf": "6 N at 2.23 to 2.27 Å, 9 Hf at 3.12 to 3.26 Å and 3 Mn (1 at 3.15 and 2 at 3.19 Å) [HfN₆ octahedron]", "N1": "2 Mn at 2.25 Å and 4 Hf at 2.26 Å", "N2": "5 Hf at 2.23 to 2.27 Å and 1 Mn at 2.29 Å"}, "lowest_mixture_of_other_formulas": [{"formula": "Hf7N8", "space_group": "P-1", "share_of_atoms": 0.656, "formation_energy_eV_per_atom": -1.907, "structure_is_from": "OQMD"}, {"formula": "Hf3N4", "space_group": "Pnma", "share_of_atoms": 0.219, "formation_energy_eV_per_atom": -1.873, "structure_is_from": "the Materials Project"}, {"formula": "Mn4N", "space_group": "Pm-3m", "share_of_atoms": 0.125, "formation_energy_eV_per_atom": -0.31, "structure_is_from": "the Materials Project"}], "energy_above_that_mixture_meV_per_atom": 21}, "notes_on_the_results": {"notes": ["Through its 6 N, Mn shares edges with 12 Hf, and corners with 2 Mn (Mn–N–Mn 180°) and 4 Hf. Through its 6 N, Hf shares edges with 3 Mn and 9 Hf, and corners with 1 Mn and 5 Hf (Hf–N–Hf 176 to 180°).", "The formation energy is relative to antiferromagnetic δ-Mn (lower in r²SCAN than its usual form), hcp Hf and N₂ molecules.", "It has no gap, as the valence and conduction bands overlap, by at least 0.48 eV.", "With spin–orbit coupling it has no gap, as the valence and conduction bands overlap by at least 0.48 eV. Without it there is none, as they overlap by at least 0.48 eV. The two overlaps come from different k-points, so a change in them needn't all be the coupling's.", "Its bands, in r²SCAN, touch or overlap only slightly, and that functional can close a real gap."]}, "run_times": {"relaxation_and_ground_state": ["The learned potential PET-OMat, first guess at the structure, which DFT may not use (10 atoms): 11 s on 4 vCPUs (AMD EPYC).", "r²SCAN single point, 6 runs (10 atoms, spin-polarised): from 9 s (96 k-points) to 17 s (384 k-points, light settings) on 4 vCPUs (AMD EPYC), summing to 77 s.", "r²SCAN single point, 14 runs (spin-polarised): from 9 s (10 atoms, 768 k-points) to 40 s (40 atoms, 192 k-points) on 16 vCPUs (AMD EPYC), summing to 4.8 min.", "r²SCAN relaxation, 7 runs (spin-polarised): from 14 s (10 atoms, 320 k-points, 6 steps) to 92 s (40 atoms, 105 k-points, 6 steps) on 16 vCPUs (AMD EPYC), summing to 4.7 min.", "r²SCAN single point with band energies, 3 runs (40 atoms, 192 k-points, spin-polarised): from 62 s (bands at 30 k-points) to 89 s (bands at 89 k-points) on 16 vCPUs (AMD EPYC), summing to 3.9 min.", "r²SCAN single point with density of states (40 atoms, 45 k-points, 360-point k-mesh for the density of states, spin-polarised): 44 s on 16 vCPUs (AMD EPYC).", "r²SCAN+SOC single point with density of states (40 atoms, 45 k-points, 360-point k-mesh for the density of states): 2.9 min on 16 vCPUs (AMD EPYC).", "r²SCAN+SOC single point with band energies (40 atoms, 45 k-points, bands at 12 k-points): 2.0 min on 16 vCPUs (AMD EPYC).", "Together these used 5.2 vCPU-hours."]}}